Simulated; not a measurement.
{"material": "amorphous Al₃₁Ta₂₆Hf₂₃La₂₀ oxide", "nominal_atomic_percent": {"Al": 10.78, "Hf": 8.0, "La": 6.96, "O": 65.22, "Ta": 9.04}, "how_its_cells_were_made": "The learned potential PET-MAD-S 1.6 cooled 6 melts of about 100 atoms (starting temperature 4200 to 4500 K) at 92 to 99 K/ps, with its pressure corrected to DFT's, to 45% of their starting temperature, and then to 300 K in a few ps. VASP, in r²SCAN+rVV10 without spin, then relaxed each glass's atoms and volume at 0 K. Springs kept the hot anions from pairing. So fast a quench leaves more disorder than a real glass has, and the composition may really crystallise or unmix.", "cell": "Number 4 of 5. One cell's values scatter about the glass's.", "atoms_in_the_cell": {"Al": 11, "Hf": 8, "La": 8, "O": 67, "Ta": 9}, "structure": {"method": "A learned potential's quench, last relaxed in r²SCAN+rVV10 by our DFT code.", "cubic_cell_side_angstrom": 11.059, "positions_angstrom": {"Al": [[7.26, 9.4, 10.82], [3.25, 6.32, 2.29], [1.47, 5.19, 10.72], [2.55, 3.62, 1.38], [1.77, 9.67, 8.8], [3.43, 10.04, 6.27], [7.55, 6.3, 0.21], [8.65, 0.88, 0.97], [8.3, 3.48, 10.12], [0.41, 10.56, 2.12], [7.29, 6.94, 8.17]], "Hf": [[7.79, 0.99, 8.44], [7.22, 3.79, 6.3], [5.04, 1.57, 5.71], [5.59, 8.02, 2.1], [3.51, 9.75, 0.48], [9.15, 5.75, 4.44], [10.12, 4.55, 1.57], [6.16, 0.1, 2.75]], "La": [[0.21, 1.6, 10.2], [8.67, 9.71, 4.48], [4.43, 6.79, 9.99], [10.53, 8.07, 0.75], [0.65, 0.79, 6.31], [0.68, 8.06, 4.8], [5.11, 6.33, 5.66], [5.72, 4.01, 2.94]], "O": [[2.66, 4.99, 5.79], [7.39, 2.62, 4.34], [6.06, 8.22, 7.97], [6.91, 5.59, 7.12], [10.39, 9.69, 6.37], [10.33, 0.13, 0.9], [9.24, 4.26, 6.12], [1.43, 3.46, 10.95], [2.82, 5.42, 0.79], [1.93, 9.96, 7.07], [9.88, 1.19, 4.95], [6.92, 8.18, 5.41], [4.73, 10.77, 7.28], [6.25, 6.25, 1.36], [0.08, 9.26, 9.21], [4.56, 10.09, 2.25], [3.97, 2.72, 9.59], [0.06, 5.92, 0.35], [8.28, 7.97, 0.26], [1.73, 2.69, 4.57], [3.2, 0.29, 5.15], [6.14, 10.94, 4.87], [4.37, 8.71, 5.75], [8.24, 3.22, 8.23], [4.18, 0.49, 10.92], [2.28, 1.84, 1.82], [7.27, 10.8, 0.79], [10.6, 9.18, 2.83], [8.14, 10.08, 9.43], [4.58, 1.72, 3.62], [1.9, 6.59, 3.38], [6.54, 3.45, 10.37], [6.72, 1.82, 6.83], [9.87, 0.53, 8.18], [6.81, 6.32, 9.71], [2.09, 0.39, 9.14], [0.18, 5.59, 4.92], [8.35, 0.51, 2.85], [8.49, 4.81, 0.31], [5.91, 1.03, 9.29], [0.96, 4.14, 2.37], [8.84, 7.78, 8.06], [3.06, 8.9, 9.7], [7.21, 5.25, 4.51], [2.14, 5.97, 9.37], [6.95, 9.21, 2.89], [3.35, 4.48, 3.07], [0.42, 2.66, 7.64], [9.5, 6.22, 2.46], [0.21, 5.44, 7.73], [8.57, 1.68, 10.36], [1.6, 9.88, 1.02], [5.62, 8.75, 0.05], [4.02, 6.21, 7.74], [1.73, 7.52, 6.81], [6.36, 1.91, 1.65], [3.64, 7.78, 1.27], [10.1, 3.75, 9.73], [5.31, 3.63, 5.5], [9.54, 7.61, 4.91], [4.68, 6.71, 3.35], [7.8, 10.36, 6.99], [3.6, 1.95, 7.13], [4.3, 3.32, 1.02], [1.18, 0.08, 3.6], [9.38, 2.49, 1.64], [9.72, 3.94, 3.55]], "Ta": [[6.14, 9.41, 6.5], [9.58, 9.52, 8.09], [5.38, 2.19, 11.05], [2.16, 5.91, 7.43], [3.94, 1.11, 8.77], [2.62, 1.38, 3.57], [9.02, 2.17, 3.64], [1.63, 4.73, 4.13], [10.21, 3.95, 7.81]]}}, "density": {"method": "The volume that VASP's r²SCAN+rVV10 gave after the learned potential's quench.", "known_error": "It was 4% from the measured density (root mean square) in 45 oxide glasses and dense films.", "g_per_cm3": 6.8}, "thermal_conductivity": {"method": "Calculated by the harmonic theory of Allen and Feldman, in r²SCAN+rVV10 without spin, by our plane-wave PAW DFT code. That relaxed the cell's atoms again at its volume, to 0.003 eV/Å, and found its force constants by perturbation theory, at 500 eV and Γ. They were interpolated to 4×4×4 wavevectors, with the long-ranged forces of the Born charges. A mode's diffusivity sums its couplings to the others by the heat flux, and we gave that sum's delta function a Gaussian's standard deviation of 1.1 meV, which is four spacings of the lower half of the modes. The modes have Bose–Einstein statistics, and the structure is frozen at every temperature. Anharmonicity, the long free paths of sound waves, any electrons' heat and a film's interfaces are left out.", "known_error": "It usually reads low, and it failed its check on films. For about 55 bulk oxide glasses at room temperature, it gave a median 0.8 of the measured value, and 0.65 to 1.1 for eight in ten. About a quarter of those were measured as diffusivities, which we multiplied by our own heat capacities. For 19 oxide and nitride films the median was 0.8 too, but that range was 0.5 to 1.6, and it predicted the changes between one laboratory's films no better than assuming none. In–Zn and In–Ga–Zn oxides read 0.45 to 0.75, and no oxide of Hf or Zr could be checked. Other temperatures are nearly unchecked, and the cold values can be much lower still, as Si₃N₄'s was at 100 K.", "at_300_k_w_per_m_k": 0.743, "along_x_y_and_z_at_300_k_w_per_m_k": [0.734, 0.721, 0.775], "by_temperature_w_per_m_k": {"100 K": 0.36, "150 K": 0.501, "200 K": 0.608, "250 K": 0.686, "300 K": 0.743, "400 K": 0.816, "500 K": 0.857, "600 K": 0.882}}, "dielectric_response": {"method": "Perturbation theory in r²SCAN+rVV10 by our DFT code, on a shifted 2×2×2 mesh, with the ions' part from the harmonic modes at Γ. One soft mode can dominate that part in a cell.", "known_error": "These weren't themselves checked against measurements. In 356 oxide cells both constants were a median 2% above those of a method in VASP, whose static constant erred by about 25% against measured oxides. That one was 1.6 to 1.8 times too high for five of nine films with much La or Zr, and only 0.4 to 0.6 of the four highest measured constants, those of Nb₂O₅, SrTa₂O₆, LaLuO₃ and a bismuth borate.", "electronic_dielectric_constant": 3.86, "static_dielectric_constant": 16.6, "mean_born_charges_e": {"Al": 2.97, "Hf": 4.77, "La": 4.27, "O": -2.29, "Ta": 5.36}}, "notes_on_the_results": {"remarks": ["One melt gave no relaxation. The relaxation stalled."]}, "run_times": ["r²SCAN+rVV10 relaxation, perturbation theory with a field and Allen–Feldman sums in our DFT code (103 atoms): 607 s on 16 vCPUs (AMD EPYC)."]}